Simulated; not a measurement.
{"formula": "SrFe4Sb12", "space_group": "Im-3", "property": "phonon spectrum", "method": {"name": "harmonic phonons by finite displacements in r²SCAN", "program": "The DFT code for the forces and phonopy 4.13 for the interpolation, with our own scripts for the force constants and sums", "known_error": "In our tests on crystals that r²SCAN makes magnetic metals, the highest optical frequency at Γ, without any longitudinal shift, was typically 4% from the measured one and at worst 19% (12 crystals), but it gave a stable ferromagnet (hcp Co) a large imaginary mode in two programs."}, "notes": ["The force constants are from frozen waves at 3 distinct wavevectors, on a superlattice that is at least 15 Å across.", "The electrons are smeared by 0.15 eV, which weakens any anomaly that comes from the Fermi surface.", "The sums over the modes are given whether or not the crystal survives to each temperature, and leave out anharmonicity, thermal expansion, the electrons' part and the spins' part.", "The k-points can move a metal's low modes far: in our tests a denser mesh raised one by half in one metal, and made a large imaginary one real in another.", "The spectrum is that of this magnetic state, and weak moments that the real metal lacks could hide an instability.", "An instability that the Fermi surface causes between the calculated wavevectors could be missed, as could a weak one to a uniform strain.", "The Debye temperature is that of a Debye spectrum with the same mean frequency, and can lie far from the usual one, which rests on the sound waves.", "The dispersion's lines are in the reciprocal axes of the conventional cell, and run from Γ up to the wave that doubles the primitive cell. A point with * is interpolated, which is least sure for the lowest branches, and can make a real mode imaginary.", "The values leave out spin–orbit coupling.", "The remaining notes are on the crystal's structure and ground state.", "r²SCAN puts the magnetic metals Cr, Fe and Co too low in energy beside many of their compounds, so one that has been made can seem unstable, most of all where that element is among its competing phases.", "r²SCAN can give a metal moments that are too large, or that the real one lacks, and can choose the wrong order."], "values": {"has_imaginary_modes": false, "highest_frequency_cm-1": 259, "optical_frequencies_at_gamma_cm-1": [73, 73, 73, 90, 90, 90, 95, 95, 95, 99, 99, 99, 105, 120, 120, 120, 124, 124, 128, 128, 128, 129, 129, 138, 138, 138, 143, 143, 143, 149, 153, 153, 153, 154, 159, 159, 227, 231, 231, 231, 245, 245, 245, 246, 246, 258, 258, 258], "frequencies_at_zone_boundary_cm-1": {"N": [51, 62, 69, 70, 80, 80, 81, 85, 86, 87, 88, 91, 95, 97, 100, 109, 111, 111, 113, 119, 120, 120, 124, 127, 132, 135, 136, 138, 139, 141, 144, 145, 149, 152, 154, 154, 158, 159, 161, 225, 230, 232, 236, 245, 245, 246, 250, 250, 254, 254, 256], "H": [63, 63, 63, 64, 64, 64, 77, 77, 77, 88, 88, 88, 104, 104, 104, 117, 117, 117, 122, 122, 122, 128, 128, 131, 131, 131, 135, 139, 139, 139, 142, 142, 144, 150, 150, 154, 160, 160, 160, 227, 227, 227, 243, 243, 243, 243, 255, 255, 255, 259, 259]}, "dispersion_cm-1": {"(ζ, 0, 0)": {"ζ = 0": [0, 0, 0, 73, 73, 73, 90, 90, 90, 95, 95, 95, 99, 99, 99, 105, 120, 120, 120, 124, 124, 128, 128, 128, 129, 129, 138, 138, 138, 143, 143, 143, 149, 153, 153, 153, 154, 159, 159, 227, 231, 231, 231, 245, 245, 245, 246, 246, 258, 258, 258], "ζ = 1/2*": [40, 42, 68, 73, 74, 77, 83, 84, 87, 87, 89, 93, 95, 101, 102, 111, 111, 114, 115, 122, 122, 125, 128, 129, 129, 133, 138, 138, 141, 141, 143, 144, 145, 150, 154, 155, 157, 159, 161, 227, 229, 230, 238, 242, 244, 245, 251, 251, 255, 256, 258], "ζ = 1": [63, 63, 63, 64, 64, 64, 77, 77, 77, 88, 88, 88, 104, 104, 104, 117, 117, 117, 122, 122, 122, 128, 128, 131, 131, 131, 135, 139, 139, 139, 142, 142, 144, 150, 150, 154, 160, 160, 160, 227, 227, 227, 243, 243, 243, 243, 255, 255, 255, 259, 259]}, "(ζ, ζ, 0)": {"ζ = 0": [0, 0, 0, 73, 73, 73, 90, 90, 90, 95, 95, 95, 99, 99, 99, 105, 120, 120, 120, 124, 124, 128, 128, 128, 129, 129, 138, 138, 138, 143, 143, 143, 149, 153, 153, 153, 154, 159, 159, 227, 231, 231, 231, 245, 245, 245, 246, 246, 258, 258, 258], "ζ = 1/4*": [30, 40, 51, 70, 76, 78, 86, 88, 88, 91, 92, 93, 96, 97, 100, 110, 113, 116, 118, 120, 122, 123, 128, 129, 132, 132, 133, 134, 139, 140, 144, 147, 149, 152, 155, 156, 157, 158, 158, 226, 231, 232, 234, 244, 245, 246, 247, 248, 256, 256, 257], "ζ = 1/2": [51, 62, 69, 70, 80, 80, 81, 85, 86, 87, 88, 91, 95, 97, 100, 109, 111, 111, 113, 119, 120, 120, 124, 127, 132, 135, 136, 138, 139, 141, 144, 145, 149, 152, 154, 154, 158, 159, 161, 225, 230, 232, 236, 245, 245, 246, 250, 250, 254, 254, 256]}, "(ζ, ζ, ζ)": {"ζ = 0": [0, 0, 0, 73, 73, 73, 90, 90, 90, 95, 95, 95, 99, 99, 99, 105, 120, 120, 120, 124, 124, 128, 128, 128, 129, 129, 138, 138, 138, 143, 143, 143, 149, 153, 153, 153, 154, 159, 159, 227, 231, 231, 231, 245, 245, 245, 246, 246, 258, 258, 258], "ζ = 1/2*": [69, 69, 73, 73, 73, 74, 84, 84, 84, 88, 88, 88, 98, 98, 98, 109, 109, 109, 111, 118, 118, 118, 121, 121, 133, 133, 133, 142, 142, 142, 148, 148, 148, 151, 157, 157, 157, 158, 158, 228, 228, 228, 239, 247, 247, 247, 252, 252, 252, 252, 252], "ζ = 1": [63, 63, 63, 64, 64, 64, 77, 77, 77, 88, 88, 88, 104, 104, 104, 117, 117, 117, 122, 122, 122, 128, 128, 131, 131, 131, 135, 139, 139, 139, 142, 142, 144, 150, 150, 154, 160, 160, 160, 227, 227, 227, 243, 243, 243, 243, 255, 255, 255, 259, 259]}}, "density_of_states": {"bin_width_cm-1": 20, "percent_of_modes": [0, 1, 3, 8, 17, 11, 17, 18, 1, 0, 0, 8, 16]}, "mean_frequency_cm-1": 145, "mean_frequency_by_element_cm-1": {"Sr": 95, "Fe": 227, "Sb": 122}, "debye_temperature_of_the_mean_frequency_K": 278, "widest_gap_cm-1": 64, "branch_groups": [{"branches": 39, "range_cm-1": [0, 161], "kinetic_energy_percent": {"Sb": 89}}, {"branches": 12, "range_cm-1": [225, 259], "kinetic_energy_percent": {"Fe": 88, "Sb": 12}}], "zero_point_energy_meV_per_atom": 26.9, "vibrational_free_energy_meV_per_atom": {"50 K": 26, "100 K": 22, "200 K": 0, "298 K": -33, "600 K": -177, "1000 K": -429}, "vibrational_entropy_J_per_K_mol_atoms": {"50 K": 4.2, "100 K": 13.4, "200 K": 27.5, "298 K": 36.8, "600 K": 53.8, "1000 K": 66.4}, "isochoric_heat_capacity_J_per_K_mol_atoms": {"50 K": 8.9, "100 K": 17.5, "200 K": 22.5, "298 K": 23.8, "600 K": 24.7, "1000 K": 24.8}, "isochoric_specific_heat_at_298_K_J_per_g_K": 0.228, "mean_on_site_force_constant_N_per_m": {"Sr": 52, "Fe": 177, "Sb": 117}, "rms_displacement_along_one_axis_at_298_K_Å": {"Sr": 0.111, "Fe": 0.068, "Sb": 0.078}, "rms_displacement_along_one_axis_at_0_K_Å": {"Sr": 0.047, "Fe": 0.039, "Sb": 0.036}}, "structure": {"cell": {"a": 9.224}, "sites": [["Sr", "2a", 0, 0, 0], ["Fe", "8c", 0.25, 0.25, 0.25], ["Sb", "24g", 0, 0.1606, 0.3381]], "relaxed_in": "r²SCAN", "starting_structure": "a calculated one from the Materials Project"}, "ground_state": {"method": "r²SCAN", "program": "dft", "energy_above_hull_meV_per_atom": 41, "magnetic_order": "antiferromagnetic"}, "notes_on_the_results": {"notes": ["The zone's boundary is listed only where a wave doubles the cell. The softest mode there has 72% of its kinetic energy on Sb and 24% on Sr, and moves the atoms mostly across the wavevector. Sr moves furthest.", "The forces are those of its calculated antiferromagnetic order at 0 K."]}, "run_times": {"this_property": ["r²SCAN single point, 25 runs (spin-polarised): from 41 s (34 atoms, 128 k-points) to 16 min (68 atoms, 64 k-points) on 16 vCPUs, summing to 3.0 h.", "phonopy, phonon spectrum and thermal properties from given force constants (17 atoms): 1 s on 4 vCPUs (AMD EPYC).", "phonopy, phonon density of states from given force constants (17 atoms): 1 s on 4 vCPUs (AMD EPYC).", "phonopy, phonon dispersion from given force constants (17 atoms): 1 s on 4 vCPUs (AMD EPYC).", "Together these used 48 vCPU-hours."]}}